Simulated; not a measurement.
{"formula": "Ti2FeNiIr2In2", "space_group": "P-4m2", "property": "relaxed structure and formation energy", "method": {"name": "r²SCAN", "program": "dft", "known_error": "On magnetic metals in our tests, it missed measured formation enthalpies by 0.08 eV per atom and volumes by 2% on average. Its competing phases and elements may have used any of our builds. Put on one zero, their energies agreed within 0.13 meV per atom in nine of ten, but about one magnetic run in fifty ended in another state."}, "notes": ["A learned potential took the relaxation's first steps, and DFT finished it. No distortion of lower symmetry was looked for, except any that an order of spins or orbitals brings, so the crystal may be unstable against one.", "The values with spin–orbit coupling rest on a further run, with no atom moved and the spins started along c. All the others leave it out.", "The hull is built from a list of measured and predicted phases of these elements, in the same method. Most of those were relaxed by a learned potential and then loosely by DFT, which in a few left the potential's cell as it was.", "In our tests the cohesive energies of 22 transition metals missed by 0.4 eV per atom on average, and a compound carries its elements' errors in proportion.", "The states at the Fermi level are averaged over about 0.1 eV.", "A label such as Ir1 counts that element's sites, in the structure's order.", "Our list of phases has no other structure of this formula, so none was compared.", "r²SCAN puts the magnetic metals Cr, Fe and Co too low in energy beside many of their compounds, so one that has been made can seem unstable, most of all where that element is among its competing phases. In our tests, the formation energies of CoSb, Co₂P, Zr₂Co, HfCo₂, FeGe, FeSi and Cr₃Si lay about 0.1 to 0.2 eV per atom above measured ones, but those of Pt's alloys with Cr or Fe (CrPt₃, FePt, FePt₃ and Fe₃Pt) lay about as far below.", "r²SCAN can give a metal moments that are too large, or that the real one lacks, and can choose the wrong order."], "values": {"formation_energy_eV_per_atom": -0.447, "energy_above_hull_meV_per_atom": 106, "cohesive_energy_eV_per_atom": 5.16, "band_gap_eV": 0.0, "states_at_fermi_level_per_eV_per_atom": 0.49, "unenhanced_sommerfeld_coefficient_mJ_per_K2_per_mol_of_atoms": 1.17, "density_g_per_cm3": 11.3, "volume_Å3_per_atom": 15.14, "magnetic_order": "antiferromagnetic", "kind_of_order_is_decided_in_this_method": true, "net_moment_μB_per_formula_unit": 0.0, "formation_energy_with_spin_orbit_eV_per_atom": -0.441, "band_gap_with_spin_orbit_eV": 0.0, "states_at_fermi_level_with_spin_orbit_per_eV_per_atom": 0.51, "dimensions_of_bonding": 3, "is_polar": false, "nearest_neighbours_Å": {"Ti–Fe": 2.68, "Ti–Ir": 2.68, "Ir–In": 2.69, "Ni–In": 2.69}, "neighbours": {"Ti": "2 Fe at 2.68 Å, 4 Ir (2 at 2.68 and 2 at 2.72 Å), 2 Ni at 2.72 Å and 6 In (4 at 3.11, 1 at 3.12 and 1 at 3.14 Å)", "Fe": "4 Ti at 2.68 Å, 4 In at 2.71 Å and 6 Ir (4 at 3.11 and 2 at 3.13 Å)", "Ni": "4 In at 2.69 Å, 4 Ti at 2.72 Å and 6 Ir (4 at 3.11 and 2 at 3.13 Å)", "Ir1": "4 Ti at 2.68 Å, 4 In at 2.71 Å, 4 Fe at 3.11 Å and 2 Ni at 3.13 Å", "Ir2": "4 In at 2.69 Å, 4 Ti at 2.72 Å, 4 Ni at 3.11 Å and 2 Fe at 3.13 Å", "In": "2 Ni at 2.69 Å, 4 Ir (2 at 2.69 and 2 at 2.71 Å), 2 Fe at 2.71 Å and 6 Ti (4 at 3.11, 1 at 3.12 and 1 at 3.14 Å)"}, "lowest_mixture_of_other_formulas": [{"formula": "TiIr", "space_group": "Cmmm", "share_of_atoms": 0.35, "formation_energy_eV_per_atom": -0.957, "structure_is_from": "OQMD"}, {"formula": "Ni2In3", "space_group": "P-3m1", "share_of_atoms": 0.292, "formation_energy_eV_per_atom": -0.223, "structure_is_from": "the Materials Project"}, {"formula": "Fe15Ni", "space_group": "Pm-3m", "share_of_atoms": 0.133, "formation_energy_eV_per_atom": -0.029, "structure_is_by_analogy": true}, {"formula": "Ti3Ir2In3", "space_group": "P-62m", "share_of_atoms": 0.12, "formation_energy_eV_per_atom": -0.617, "structure_is_by_analogy": true}, {"formula": "Ti2Ir3In2", "space_group": "R-3m", "share_of_atoms": 0.105, "formation_energy_eV_per_atom": -0.716, "structure_is_by_analogy": true}], "energy_above_that_mixture_meV_per_atom": 106}, "structure": {"cell": {"a": 4.4, "c": 6.258}, "sites": [["Ti", "2g", 0, 0.5, 0.2455], ["Fe", "1a", 0, 0, 0], ["Ni", "1c", 0.5, 0.5, 0.5], ["Ir", "1b", 0.5, 0.5, 0], ["Ir", "1d", 0, 0, 0.5], ["In", "2g", 0, 0.5, 0.7471]], "relaxed_in": "r²SCAN", "before_relaxation": {"source": "a calculated one from the Open Quantum Materials Database", "space_group": "P-4m2", "cell": {"a": 4.402, "c": 6.293}, "sites": [["Ti", "2g", 0, 0.5, 0.2418], ["Fe", "1a", 0, 0, 0], ["Ni", "1c", 0.5, 0.5, 0.5], ["Ir", "1b", 0.5, 0.5, 0], ["Ir", "1d", 0, 0, 0.5], ["In", "2g", 0, 0.5, 0.7464]]}}, "notes_on_the_results": {"notes": ["The formation energy is relative to ω-Ti (lower in r²SCAN than its usual form), ferromagnetic bcc Fe, ferromagnetic fcc Ni, fcc Ir and tetragonal In."]}, "run_times": {"relaxation_and_ground_state": ["The learned potential PET-OMat, first guess at the structure, which DFT may not use (8 atoms): 7 s on 4 vCPUs (AMD EPYC).", "r²SCAN single point, 3 runs (8 atoms, spin-polarised): from 82 s to 3.6 min (both of those: 256 k-points, light settings) on 4 vCPUs (Intel Xeon), summing to 8.3 min.", "r²SCAN relaxation, 3 runs (spin-polarised): from 13 s (8 atoms, 288 k-points, 6 steps) to 55 s (16 atoms, 150 k-points, 6 steps) on 16 vCPUs, summing to 1.8 min.", "r²SCAN single point, 8 runs: from 14 s (8 atoms, 256 k-points, light settings) to 1.9 min (16 atoms, 128 k-points, spin-polarised, light settings) on 4 vCPUs (Intel Xeon), summing to 6.4 min.", "r²SCAN single point, 4 runs (16 atoms, spin-polarised): from 13 s to 51 s (both of those: 128 k-points, light settings) on 16 vCPUs, summing to 2.6 min.", "r²SCAN single point with band energies (16 atoms, 360 k-points, bands at 100 k-points, spin-polarised): 35 s on 16 vCPUs (AMD EPYC).", "r²SCAN single point with density of states (16 atoms, 5×5×5 k-mesh, 10×10×10 k-mesh for the density of states, spin-polarised): 26 s on 16 vCPUs (AMD EPYC).", "r²SCAN+SOC single point with density of states (16 atoms, 5×5×5 k-mesh, 10×10×10 k-mesh for the density of states): 55 s on 16 vCPUs (AMD EPYC).", "Together these used 2.7 vCPU-hours."]}}